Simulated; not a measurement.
{"material": "amorphous Si₀.₇La₀.₃O₁.₈₅ on monolayer WS₂", "family": "amorphous insulators on monolayer channels", "design": {"channel": "WS2", "host": "Si", "guest": "La", "share": 0.3, "nitrogen": 0}, "what": "one cell of amorphous Si₀.₇La₀.₃O₁.₈₅", "formula": "La12O74Si28", "method": "Quenched from the melt with the learned potential PET-MAD, which also gave the vibrations, and relaxed with its cell in r²SCAN (our DFT code). The gap with vibrations is from one snapshot, so its difference from the gap at rest is noisy. A gap is at Γ. It passes over one filled level for every 20 anions, and up to as many empty ones that are spread over fewer than ten atoms. The optical permittivity is from r²SCAN in VASP.", "check_against_measurements": {"summary": "This method failed its check, against 20 barriers for holes by photoemission on MoS₂ and WS₂ of one or more layers. A change of insulator was 1.31 eV off (root mean square), where 0.5 was allowed and predicting no change gives 1.28. The values were 1.0 eV off, and the worst, one each of TiO₂ and ZnO, 2.5 eV. Three changes of channel on silica were 0.95 eV off, against 0.57. Six conduction edges by internal photoemission were from 0.4 eV too low to 1.4 eV too high. These figures are from before hydrogen was tethered to the anions in the melt. The channel's gap, which the barrier for electrons subtracts, is unchecked, as are the density, the permittivity and the bonds.", "properties": {}}, "caveats": ["By our own rule, a cell is partly crystallised if its cations' strongest Bragg peak is over half a perfect crystal's. Glassy ones have 0.15 to 0.4 of it, and some lie between.", "The hybrid's gaps of these glasses can miss those of real films by about 2 eV either way. Silica's is 9.9 eV against a measured 8.9 (Afanas'ev and Stesmans, 2000)."], "quench_ps": 14.1, "partly_crystallised": false, "density_g_cm3": 3.504, "optical_permittivity_zz": 2.716, "gap_ev": {"r2scan": 4.745, "hse06": 6.228, "dielectric_dependent_pbe0": 8.119, "dielectric_dependent_pbe0_with_vibrations": 7.975}, "cations": {"La": {"anions_around": 6.75, "median_bond_angstrom": 2.517}, "Si": {"anions_around": 4.0, "median_bond_angstrom": 1.624}}, "largest_force_left_ev_angstrom": 0.034, "structure_from_learned_potential": {"lattice_angstrom": [[11.964, 0.0, 0.0], [0.0, 11.964, 0.0], [0.0, 0.0, 11.964]], "sites_fractional": [["O", 0.3061, 0.8108, 0.3864], ["O", 0.4389, 0.2411, 0.5862], ["O", 0.8486, 0.3725, 0.4035], ["O", 0.7697, 0.4715, 0.7967], ["Si", 0.4273, 0.8379, 0.9133], ["Si", 0.8752, 0.9416, 0.8728], ["La", 0.6144, 0.1, 0.9235], ["Si", 0.0897, 0.4768, 0.42], ["O", 0.4655, 0.259, 0.3641], ["O", 0.1835, 0.9505, 0.7523], ["O", 0.4931, 0.7136, 0.919], ["Si", 0.7476, 0.0644, 0.16], ["O", 0.4949, 0.2093, 0.7899], ["O", 0.018, 0.6978, 0.0782], ["O", 0.1457, 0.9165, 0.1174], ["Si", 0.0321, 0.9217, 0.4072], ["La", 0.379, 0.3869, 0.7621], ["O", 0.11, 0.4941, 0.2863], ["O", 0.071, 0.6165, 0.8937], ["La", 0.5089, 0.6935, 0.65], ["O", 0.3235, 0.8299, 0.9987], ["Si", 0.1926, 0.0443, 0.1249], ["O", 0.4306, 0.5202, 0.9968], ["Si", 0.7584, 0.4883, 0.9265], ["O", 0.6928, 0.0414, 0.2813], ["O", 0.3016, 0.2527, 0.8865], ["Si", 0.3413, 0.1323, 0.9331], ["O", 0.0866, 0.131, 0.1427], ["O", 0.7362, 0.3682, 0.9881], ["O", 0.9218, 0.9652, 0.4755], ["O", 0.555, 0.6163, 0.4705], ["O", 0.7295, 0.7264, 0.1288], ["O", 0.6947, 0.9811, 0.0723], ["Si", 0.9456, 0.2784, 0.4107], ["O", 0.2051, 0.4991, 0.4888], ["O", 0.5058, 0.5332, 0.7906], ["O", 0.1217, 0.5597, 0.685], ["O", 0.8829, 0.8632, 0.984], ["O", 0.2272, 0.0937, 0.0028], ["Si", 0.7914, 0.4557, 0.3097], ["Si", 0.997, 0.5847, 0.0087], ["Si", 0.6283, 0.5023, 0.4764], ["O", 0.3416, 0.5754, 0.6438], ["Si", 0.9053, 0.0668, 0.5635], ["O", 0.0153, 0.4194, 0.8162], ["O", 0.6215, 0.9681, 0.4663], ["O", 0.8833, 0.0378, 0.1762], ["O", 0.8245, 0.5864, 0.3046], ["Si", 0.8076, 0.3055, 0.0867], ["O", 0.569, 0.0588, 0.6573], ["Si", 0.2193, 0.5889, 0.5906], ["Si", 0.9897, 0.1034, 0.2312], ["Si", 0.6527, 0.0678, 0.5505], ["O", 0.2556, 0.5643, 0.1333], ["O", 0.103, 0.1627, 0.8055], ["O", 0.6321, 0.1902, 0.4951], ["O", 0.745, 0.8271, 0.3378], ["Si", 0.2439, 0.8293, 0.5033], ["La", 0.3874, 0.2575, 0.1941], ["O", 0.2116, 0.3449, 0.1438], ["Si", 0.5233, 0.273, 0.4817], ["Si", 0.3926, 0.5477, 0.1279], ["O", 0.0524, 0.019, 0.3153], ["La", 0.8932, 0.4753, 0.6569], ["O", 0.8014, 0.3913, 0.1922], ["O", 0.6578, 0.4654, 0.3451], ["O", 0.5422, 0.8671, 0.2815], ["Si", 0.3202, 0.9512, 0.7242], ["O", 0.4338, 0.4424, 0.1979], ["O", 0.6686, 0.7096, 0.7755], ["O", 0.3517, 0.0684, 0.6597], ["Si", 0.7743, 0.7528, 0.7019], ["La", 0.8619, 0.7023, 0.4687], ["O", 0.0613, 0.3425, 0.4364], ["O", 0.8779, 0.6683, 0.6743], ["La", 0.1028, 0.2817, 0.9561], ["O", 0.2968, 0.0529, 0.2083], ["O", 0.3261, 0.8736, 0.6009], ["O", 0.5576, 0.3981, 0.5251], ["O", 0.9275, 0.2695, 0.0468], ["Si", 0.4622, 0.1422, 0.678], ["La", 0.8908, 0.8113, 0.1793], ["Si", 0.1136, 0.5109, 0.8116], ["La", 0.6161, 0.6697, 0.2673], ["La", 0.1282, 0.8206, 0.9554], ["Si", 0.1625, 0.4684, 0.1636], ["O", 0.793, 0.0456, 0.8731], ["O", 0.7279, 0.1928, 0.1152], ["O", 0.4445, 0.1511, 0.0219], ["O", 0.0098, 0.9668, 0.8587], ["La", 0.3563, 0.8524, 0.2144], ["O", 0.777, 0.0615, 0.602], ["O", 0.6487, 0.5677, 0.962], ["Si", 0.0792, 0.0412, 0.7642], ["O", 0.7197, 0.7854, 0.5838], ["O", 0.1881, 0.7126, 0.5473], ["O", 0.9249, 0.1911, 0.5117], ["O", 0.139, 0.9159, 0.4879], ["O", 0.8673, 0.5555, 0.9813], ["La", 0.6888, 0.7922, 0.9617], ["O", 0.5345, 0.9158, 0.938], ["O", 0.9948, 0.0422, 0.659], ["O", 0.4457, 0.6669, 0.1677], ["O", 0.9449, 0.2126, 0.2934], ["Si", 0.6498, 0.925, 0.3408], ["O", 0.9961, 0.8056, 0.3517], ["O", 0.2267, 0.4575, 0.8556], ["Si", 0.5198, 0.5798, 0.915], ["O", 0.362, 0.0227, 0.8541], ["O", 0.0604, 0.4806, 0.0696], ["O", 0.3869, 0.8376, 0.7818], ["O", 0.8285, 0.8547, 0.7775], ["O", 0.7422, 0.5285, 0.541], ["O", 0.9921, 0.5483, 0.4774]]}, "structure_after_r2scan": {"lattice_angstrom": [[11.939, -0.148, 0.022], [-0.148, 11.762, -0.053], [0.022, -0.053, 12.278]], "sites_fractional": [["O", 0.2887, 0.8087, 0.3643], ["O", 0.4384, 0.2304, 0.5944], ["O", 0.846, 0.3683, 0.3949], ["O", 0.7754, 0.4571, 0.8], ["Si", 0.4009, 0.9097, 0.8979], ["Si", 0.8754, 0.9348, 0.8726], ["La", 0.6315, 0.1199, 0.9317], ["Si", 0.0904, 0.4774, 0.4141], ["O", 0.4532, 0.2589, 0.3752], ["O", 0.1678, 0.9498, 0.7333], ["O", 0.5038, 0.6949, 0.8766], ["Si", 0.7464, 0.0531, 0.1607], ["O", 0.5062, 0.1977, 0.7935], ["O", 0.0197, 0.7021, 0.0707], ["O", 0.1612, 0.9331, 0.1072], ["Si", 0.0184, 0.915, 0.4099], ["La", 0.3735, 0.3793, 0.751], ["O", 0.1163, 0.5142, 0.287], ["O", 0.0725, 0.6167, 0.8904], ["La", 0.5408, 0.6774, 0.6761], ["O", 0.3287, 0.8381, 0.9864], ["Si", 0.1964, 0.0636, 0.1377], ["O", 0.4285, 0.5202, 0.9932], ["Si", 0.7609, 0.4776, 0.9264], ["O", 0.6958, 0.0321, 0.2812], ["O", 0.3181, 0.2696, 0.8964], ["Si", 0.3526, 0.1589, 0.96], ["O", 0.0819, 0.1342, 0.1584], ["O", 0.7412, 0.353, 0.987], ["O", 0.9201, 0.969, 0.4859], ["O", 0.5678, 0.6156, 0.4707], ["O", 0.7118, 0.7176, 0.1321], ["O", 0.6802, 0.9781, 0.0736], ["Si", 0.9412, 0.2744, 0.4033], ["O", 0.2041, 0.4876, 0.4889], ["O", 0.5193, 0.4977, 0.7912], ["O", 0.1284, 0.5584, 0.6821], ["O", 0.8665, 0.8488, 0.9744], ["O", 0.2393, 0.1445, 0.0376], ["Si", 0.7871, 0.4504, 0.3061], ["Si", 0.0005, 0.5847, 0.004], ["Si", 0.6288, 0.4951, 0.4766], ["O", 0.3486, 0.5642, 0.642], ["Si", 0.9029, 0.0749, 0.5692], ["O", 0.0168, 0.4178, 0.8109], ["O", 0.6292, 0.9608, 0.4662], ["O", 0.8812, 0.0188, 0.1713], ["O", 0.8194, 0.5842, 0.3016], ["Si", 0.8146, 0.3019, 0.0881], ["O", 0.5599, 0.0443, 0.6466], ["Si", 0.2278, 0.5793, 0.588], ["Si", 0.9817, 0.0901, 0.2348], ["Si", 0.6499, 0.0646, 0.5489], ["O", 0.2595, 0.5817, 0.1302], ["O", 0.1185, 0.1637, 0.8153], ["O", 0.6253, 0.1868, 0.4938], ["O", 0.7359, 0.8132, 0.3398], ["Si", 0.2368, 0.8214, 0.4826], ["La", 0.39, 0.279, 0.2052], ["O", 0.2179, 0.3607, 0.1525], ["Si", 0.5157, 0.2676, 0.4881], ["Si", 0.3958, 0.5655, 0.1162], ["O", 0.045, 0.0073, 0.3163], ["La", 0.8956, 0.4662, 0.6596], ["O", 0.7983, 0.3906, 0.1886], ["O", 0.6552, 0.4534, 0.3485], ["O", 0.535, 0.8642, 0.288], ["Si", 0.2971, 0.942, 0.6897], ["O", 0.4455, 0.4766, 0.2014], ["O", 0.7056, 0.7035, 0.7977], ["O", 0.345, 0.0701, 0.6881], ["Si", 0.7953, 0.7508, 0.7103], ["La", 0.847, 0.6914, 0.4713], ["O", 0.0614, 0.3391, 0.4077], ["O", 0.8903, 0.6635, 0.6678], ["La", 0.1108, 0.2927, 0.9591], ["O", 0.299, 0.066, 0.2214], ["O", 0.3189, 0.8851, 0.572], ["O", 0.5494, 0.3962, 0.5283], ["O", 0.9367, 0.2739, 0.0505], ["Si", 0.466, 0.133, 0.6854], ["La", 0.8768, 0.7851, 0.1794], ["Si", 0.1161, 0.5124, 0.8064], ["La", 0.5968, 0.6565, 0.2691], ["La", 0.1325, 0.8259, 0.9548], ["Si", 0.1661, 0.4843, 0.1666], ["O", 0.7928, 0.0393, 0.8757], ["O", 0.7389, 0.1848, 0.1189], ["O", 0.461, 0.1767, 0.0383], ["O", 0.0113, 0.9735, 0.8675], ["La", 0.3583, 0.8645, 0.2046], ["O", 0.7728, 0.0711, 0.6033], ["O", 0.6488, 0.5498, 0.9619], ["Si", 0.0744, 0.0471, 0.7679], ["O", 0.7162, 0.7713, 0.6045], ["O", 0.2026, 0.7025, 0.5394], ["O", 0.9271, 0.1992, 0.5132], ["O", 0.1266, 0.9004, 0.4843], ["O", 0.8713, 0.5458, 0.9826], ["La", 0.6605, 0.791, 0.9696], ["O", 0.533, 0.933, 0.9101], ["O", 0.9862, 0.0637, 0.6699], ["O", 0.4522, 0.6906, 0.1415], ["O", 0.9243, 0.1928, 0.2981], ["Si", 0.6482, 0.9166, 0.3427], ["O", 0.9736, 0.799, 0.3556], ["O", 0.2271, 0.4597, 0.8518], ["Si", 0.5234, 0.5643, 0.9071], ["O", 0.3483, 0.0369, 0.8986], ["O", 0.0662, 0.4873, 0.0715], ["O", 0.3656, 0.8622, 0.7741], ["O", 0.8584, 0.8645, 0.7581], ["O", 0.7428, 0.5141, 0.5436], ["O", 0.9914, 0.5418, 0.4752]]}, "run_times": ["r²SCAN and HSE06 on the channel in our DFT code, 2 runs (3 to 12 atoms): 22 to 28 s each on 16 vCPUs (AMD EPYC, Intel Xeon).", "melt, quench and vibrations of the glass with PET-MAD, 6 runs (114 atoms): 1,766 to 1,977 s each on 4 vCPUs (AMD EPYC).", "r²SCAN relaxation of the glass in our DFT code, 6 runs (114 atoms): 134 to 541 s each on 16 vCPUs (AMD EPYC, Intel Xeon).", "levels of the glass in our DFT code, once with HSE06 and twice with dielectric-dependent PBE0, 6 runs (114 atoms): 305 to 503 s each on 16 vCPUs (AMD EPYC, Intel Xeon).", "melt and quench of the film with PET-MAD, 16 runs (126 atoms): 1,915 to 2,377 s each on 4 vCPUs (AMD EPYC).", "relaxation of the sheet on the film with PET-MAD and D3, 16 runs (162 atoms): 507 to 675 s each on 4 vCPUs (AMD EPYC).", "r²SCAN+rVV10 relaxation of the stack in our DFT code, 16 runs (162 atoms): 67 to 186 s each on 16 vCPUs (AMD EPYC, Intel Xeon)."]}